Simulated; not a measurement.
{"formula": "CsS2IO8", "space_group": "C2/m", "property": "spin–orbit splittings at the band edges", "method": {"name": "r²SCAN with spin–orbit coupling", "program": "dft", "known_error": "In our tests on 11 semiconductors with no atom heavier than tellurium, r²SCAN's split-off energies were typically 5% under the measured ones (in Carrier and Wei, arXiv:cond-mat/0403409), while its gaps are usually too narrow, and its spin splittings have had only one test against measurement (Sakano et al., arXiv:1205.3005)."}, "notes": ["The bands, and so the gap, were made self-consistent with spin–orbit coupling, with no atom moved.", "The crystal has an inversion, which with time reversal keeps every level twofold, so no band's spins are split.", "Coordinates of k are in the reciprocal axes of the conventional cell.", "The remaining notes are on the crystal's structure and ground state.", "The gap in r²SCAN is typically 20 to 30% too narrow, by our tests."], "structure": {"cell": {"a": 10.253, "b": 5.247, "c": 9.277, "beta": 114.6}, "sites": [["Cs", "2a", 0, 0, 0], ["S", "4i", 0.405, 0, 0.261], ["I", "2c", 0, 0, 0.5], ["O", "4i", 0.2916, 0, 0.3137], ["O", "4i", 0.3647, 0, 0.0921], ["O", "8j", 0.0064, 0.2709, 0.33]], "relaxed_in": "r²SCAN", "starting_structure": "a calculated one from the Alexandria database"}, "values": {"r²SCAN_gap_without_the_coupling_eV": 3.07, "r²SCAN_gap_with_the_coupling_eV": 3.03, "valence_top_at": "near k = (0, 0.56, 0)", "conduction_bottom_at": "zone-boundary point k = (0, 0, 0.5)", "valence_spin_splitting_meV": 0, "valence_spin_splitting_coefficient_α_eV_Å": 0, "conduction_spin_splitting_meV": 0, "conduction_spin_splitting_coefficient_α_eV_Å": 0}, "ground_state": {"method": "r²SCAN", "program": "dft", "energy_above_hull_meV_per_atom": 0, "magnetic_order": "none"}, "notes_on_the_results": {"notes": ["Without the coupling, neither edge is a threefold level that lies clear of the other bands, so no split-off energy is given."]}, "run_times": {"this_property": ["r²SCAN+SOC single point with band energies (12 atoms, 60 k-points, with a search for the band edges over many further k-points): 16 s on 16 vCPUs (AMD EPYC)."]}}